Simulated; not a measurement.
{"formula": "Ca2CuAl3", "space_group": "P6_3/mmc", "property": "electric field gradients and quadrupole couplings", "method": {"name": "r²SCAN", "program": "dft", "known_error": "In our tests on 74 crystals, 83 quadrupole couplings of various elements lay typically 10% from the measured ones, and within 25% four times in five, though small ones can be far off."}, "notes": ["The gradients are for atoms at rest. Vzz is the tensor's principal value of largest size. A coupling is the size of eQVzz/h, for the isotope's tabulated quadrupole moment Q (Stone, IAEA, INDC(NDS)-0833, 2021)."], "caution": "Some of these results are doubtful; see the notes after them.", "values": {"sites": {"Ca": {"Vzz_1e21_V_per_m2": 0.63, "asymmetry": 0.0, "isotope": "43Ca", "quadrupole_coupling_size_MHz": 0.623, "highest_NQR_line_MHz": 0.134}, "Cu": {"Vzz_1e21_V_per_m2": 1.08, "asymmetry": 0.0, "Vzz_axis": "along c", "isotope": "63Cu", "quadrupole_coupling_size_MHz": 5.75, "highest_NQR_line_MHz": 2.87}, "Al": {"Vzz_1e21_V_per_m2": 0.91, "asymmetry": 0.3, "isotope": "27Al", "quadrupole_coupling_size_MHz": 3.22, "highest_NQR_line_MHz": 0.949}}}, "structure": {"cell": {"a": 5.619, "c": 8.747}, "sites": [["Ca", "4f", "1/3", "2/3", 0.0616], ["Cu", "2a", 0, 0, 0], ["Al", "6h", 0.8359, 0.6718, 0.25]], "relaxed_in": "r²SCAN", "starting_structure": "a calculated one from the Alexandria database"}, "ground_state": {"method": "r²SCAN", "program": "dft", "energy_above_hull_meV_per_atom": 9, "magnetic_order": "none"}, "notes_on_the_results": {"notes": ["By Löwdin's projections, Cu's d orbitals hold 9.69 electrons, and dxy + dx²−y² − (dxz + dyz)/2 − dz² is +0.05, with z along the axis of Vzz. These counts move charge from anions to cations, so they compare only between sites with like neighbours, and to about 0.03 electron. A positive imbalance makes Vzz more positive, but uneven p orbitals, which aren't counted, often outweigh it.", "At Ca and Al, a coarser mesh of k-points may change the gradient by up to a quarter, or by 0.04 × 10²¹ V/m² where it is small."]}, "run_times": {"this_property": ["r²SCAN single point with electric field gradients (12 atoms, 1,152 k-points): 9 s on 16 vCPUs (AMD EPYC).", "r²SCAN single point with electric field gradients (12 atoms, 486 k-points): 14 s on 4 vCPUs (AMD EPYC).", "r²SCAN single point (12 atoms, 486 k-points): 23 s on 4 vCPUs (AMD EPYC).", "Together these used 4.9 vCPU-minutes."]}}